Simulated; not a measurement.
{"formula": "Ag3ZnGa6", "space_group": "P-3m1", "property": "relaxed structure and formation energy", "method": {"name": "r²SCAN", "program": "dft", "known_error": "On alloys and other crystals with few anions or none in our tests, it missed measured formation enthalpies by 0.05 eV per atom and volumes by 1.5% on average. Its competing phases and elements may have used any of our builds. Put on one zero, their energies agreed within 0.13 meV per atom in nine of ten, but about one magnetic run in fifty ended in another state."}, "notes": ["A learned potential took the relaxation's first steps, and DFT finished it. No distortion of lower symmetry was looked for, except any that an order of spins or orbitals brings, so the crystal may be unstable against one.", "The hull is built from a list of measured and predicted phases of these elements, in the same method. Most of those were relaxed by a learned potential and then loosely by DFT, which in a few left the potential's cell as it was.", "In our tests the cohesive energies of 22 transition metals missed by 0.4 eV per atom on average, and a compound carries its elements' errors in proportion.", "The states at the Fermi level are averaged over about 0.1 eV.", "A label such as Ag1 counts that element's sites, in the structure's order.", "The formation energy is relative to fcc Ag, hcp Zn and α-Ga.", "Our list of phases has no other structure of this formula, so none was compared."], "caution": "Some of these results are doubtful; see the notes after them.", "structure": {"cell": {"a": 3.033, "c": 21.256}, "sites": [["Ag", "1a", 0, 0, 0], ["Ag", "2c", 0, 0, 0.3019], ["Zn", "1b", 0, 0, 0.5], ["Ga", "2d", "1/3", "2/3", 0.1007], ["Ga", "2d", "1/3", "2/3", 0.4044], ["Ga", "2d", "1/3", "2/3", 0.7991]], "relaxed_in": "r²SCAN", "before_relaxation": {"source": "a calculated one from the Alexandria database", "space_group": "P-3m1", "cell": {"a": 3.106, "c": 21.29}, "sites": [["Ag", "1a", 0, 0, 0], ["Ag", "2c", 0, 0, 0.299], ["Zn", "1b", 0, 0, 0.5], ["Ga", "2d", "1/3", "2/3", 0.1005], ["Ga", "2d", "1/3", "2/3", 0.4014], ["Ga", "2d", "1/3", "2/3", 0.8018]]}}, "values": {"formation_energy_eV_per_atom": 0.063, "energy_above_hull_meV_per_atom": 81, "cohesive_energy_eV_per_atom": 2.65, "band_gap_eV": 0.0, "states_at_fermi_level_per_eV_per_atom": 0.28, "unenhanced_sommerfeld_coefficient_mJ_per_K2_per_mol_of_atoms": 0.66, "density_g_per_cm3": 7.92, "volume_Å3_per_atom": 16.93, "magnetic_order": "none", "dimensions_of_bonding": 3, "is_polar": false, "nearest_neighbours_Å": {"Zn–Ga": 2.68, "Ga–Ga": 2.76, "Ag–Ga": 2.77}, "neighbours": {"Ag1": "6 Ga at 2.77 Å and 6 Ag at 3.03 Å [cuboctahedron]", "Ag2": "6 Ga (3 at 2.77 and 3 at 2.79 Å) and 6 Ag at 3.03 Å [cuboctahedron]", "Zn": "6 Ga at 2.68 Å and 6 Zn at 3.03 Å [cuboctahedron]", "Ga1": "9 Ga (3 at 2.76 and 6 at 3.03 Å) and 3 Ag at 2.77 Å [cuboctahedron]", "Ga2": "3 Zn at 2.68 Å, 3 Ag at 2.79 Å and 6 Ga at 3.03 Å [anticuboctahedron]", "Ga3": "9 Ga (3 at 2.76 and 6 at 3.03 Å) and 3 Ag at 2.77 Å [cuboctahedron]"}, "lowest_mixture_of_other_formulas": [{"formula": "Ga", "share_of_atoms": 0.532}, {"formula": "Ag4ZnGa", "space_group": "Pnma", "share_of_atoms": 0.409, "formation_energy_eV_per_atom": -0.036, "structure_is_from": "Alexandria"}, {"formula": "Ag6Zn7", "space_group": "R-3m", "share_of_atoms": 0.059, "formation_energy_eV_per_atom": -0.052, "structure_is_from": "Alexandria"}], "energy_above_that_mixture_meV_per_atom": 81}, "notes_on_the_results": {"notes": ["In a separate calculation of its elastic constants at 0 K, a strain lowered the structure's energy, so it came out mechanically unstable. These values are for it undistorted.", "No lower state came from starting with parallel spins."]}, "run_times": {"relaxation_and_ground_state": ["The learned potential PET-MAD, first guess at the structure, which DFT may not use (10 atoms): 11 s on 4 vCPUs (AMD EPYC).", "r²SCAN single point, 5 runs (10 atoms): from 11 s (288 k-points, light settings) to 22 s (768 k-points) on 4 vCPUs (AMD EPYC), summing to 83 s.", "r²SCAN relaxation, 2 runs (10 atoms): 9 s (288 k-points, 6 steps) and 16 s (768 k-points, 5 steps) on 16 vCPUs (AMD EPYC).", "r²SCAN single point with band energies (10 atoms, 338 k-points, bands at 182 k-points): 14 s on 16 vCPUs (AMD EPYC).", "Together these used 17 vCPU-minutes."]}}